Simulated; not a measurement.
{"formula": "CaSn3(P2O7)2", "space_group": "P2_1/c", "property": "spin–orbit splittings at the band edges", "method": {"name": "r²SCAN with spin–orbit coupling", "program": "dft", "known_error": "In our tests on 11 semiconductors with no atom heavier than tellurium, r²SCAN's split-off energies were typically 5% under the measured ones (in Carrier and Wei, arXiv:cond-mat/0403409), while its gaps are usually too narrow, and its spin splittings have had only one test against measurement (Sakano et al., arXiv:1205.3005)."}, "notes": ["The bands, and so the gap, were made self-consistent with spin–orbit coupling, with no atom moved.", "The crystal has an inversion, which with time reversal keeps every level twofold, so no band's spins are split.", "Coordinates of k are in the reciprocal axes of the conventional cell.", "The remaining notes are on the crystal's structure and ground state.", "The gap in r²SCAN is typically 20 to 30% too narrow, by our tests."], "values": {"r²SCAN_gap_without_the_coupling_eV": 2.48, "r²SCAN_gap_with_the_coupling_eV": 2.45, "valence_top_at": "zone-boundary point k = (0.5, 0, 0)", "conduction_bottom_at": "near k = (0.5, 0.17, 0)", "valence_spin_splitting_meV": 0, "valence_spin_splitting_coefficient_α_eV_Å": 0, "conduction_spin_splitting_meV": 0, "conduction_spin_splitting_coefficient_α_eV_Å": 0}, "structure": {"cell": {"a": 8.81, "b": 7.165, "c": 10.234, "beta": 104.92}, "sites": [["Ca", "2a", 0, 0, 0], ["Sn", "2b", 0.5, 0, 0], ["Sn", "4e", 0.2909, 0.1288, 0.4654], ["P", "4e", 0.067, 0.0597, 0.6842], ["P", "4e", 0.3071, 0.7214, 0.1795], ["O", "4e", 0.1179, 0.0935, 0.8345], ["O", "4e", 0.1107, 0.5503, 0.8675], ["O", "4e", 0.1348, 0.2023, 0.6014], ["O", "4e", 0.1285, 0.6424, 0.156], ["O", "4e", 0.2782, 0.5914, 0.6072], ["O", "4e", 0.3878, 0.5806, 0.1062], ["O", "4e", 0.3869, 0.7273, 0.3281]], "relaxed_in": "r²SCAN", "starting_structure": "a calculated one from the Alexandria database"}, "ground_state": {"method": "r²SCAN", "program": "dft", "energy_above_hull_meV_per_atom": 67, "magnetic_order": "none"}, "notes_on_the_results": {"notes": ["Without the coupling, neither edge is a threefold level that lies clear of the other bands, so no split-off energy is given."]}, "run_times": {"this_property": ["r²SCAN+SOC single point with band energies (44 atoms, 18 k-points, with a search for the band edges over many further k-points): 79 s on 16 vCPUs (Intel Xeon)."]}}